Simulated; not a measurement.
{"formula": "Pd4Cu3Sb2", "space_group": "C2/m", "property": "relaxed structure and formation energy", "method": {"name": "r²SCAN", "program": "dft", "known_error": "On compounds other than oxides and halides in our tests, it missed measured formation enthalpies by 0.06 eV per atom and volumes by 1.6% on average. Its competing phases and elements may have used any of our builds. Put on one zero, their energies agreed within 0.13 meV per atom in nine of ten, but about one magnetic run in fifty ended in another state."}, "notes": ["A learned potential took the relaxation's first steps, and DFT finished it. No distortion of lower symmetry was looked for, except any that an order of spins or orbitals brings, so the crystal may be unstable against one.", "The values with spin–orbit coupling rest on a further run, with no atom moved. All the others leave it out.", "The hull is built from a list of measured and predicted phases of these elements, in the same method. Most of those were relaxed by a learned potential and then loosely by DFT, which in a few left the potential's cell as it was.", "In our tests the cohesive energies of 22 transition metals missed by 0.4 eV per atom on average, and a compound carries its elements' errors in proportion.", "The states at the Fermi level are averaged over about 0.1 eV.", "A label such as Pd1 counts that element's sites, in the structure's order.", "The formation energy is relative to fcc Pd (ferromagnetic in r²SCAN, unlike the real metal; the moments lower that metal by about 10 meV per Pd atom), fcc Cu and rhombohedral Sb.", "Our list of phases has no other structure of this formula, so none was compared."], "values": {"formation_energy_eV_per_atom": -0.234, "energy_above_hull_meV_per_atom": 64, "cohesive_energy_eV_per_atom": 3.92, "band_gap_eV": 0.0, "states_at_fermi_level_per_eV_per_atom": 0.39, "unenhanced_sommerfeld_coefficient_mJ_per_K2_per_mol_of_atoms": 0.92, "density_g_per_cm3": 10.43, "volume_Å3_per_atom": 15.21, "magnetic_order": "none", "formation_energy_with_spin_orbit_eV_per_atom": -0.227, "band_gap_with_spin_orbit_eV": 0.0, "states_at_fermi_level_with_spin_orbit_per_eV_per_atom": 0.39, "dimensions_of_bonding": 3, "is_polar": false, "nearest_neighbours_Å": {"Cu–Cu": 2.51, "Pd–Cu": 2.68, "Cu–Sb": 2.7, "Pd–Sb": 2.7}, "neighbours": {"Pd1": "3 Sb (1 at 2.70 and 2 at 2.73 Å), 6 Cu (2 at 2.73, 2 at 2.75 and 2 at 2.79 Å) and 3 Pd (1 at 2.84 and 2 at 2.88 Å) [cuboctahedron]", "Pd2": "4 Cu (2 at 2.68, 1 at 2.82 and 1 at 2.86 Å), 4 Sb (1 at 2.74, 2 at 2.81 and 1 at 2.82 Å) and 4 Pd (2 at 2.83 and 2 at 2.88 Å) [cuboctahedron]", "Cu1": "8 Pd (4 at 2.68, 2 at 2.73 and 2 at 2.82 Å) and 4 Sb at 2.95 Å [cuboctahedron]", "Cu2": "3 Cu (1 at 2.51 and 2 at 2.88 Å), 3 Sb (1 at 2.70 and 2 at 2.78 Å) and 6 Pd at 2.73 to 2.86 Å [cuboctahedron]", "Sb": "5 Cu (1 at 2.70, 2 at 2.78 and 2 at 2.95 Å) and 7 Pd at 2.70 to 2.82 Å [cuboctahedron]"}, "lowest_mixture_of_other_formulas": [{"formula": "Pd2Sb", "space_group": "Cmc2_1", "share_of_atoms": 0.667, "formation_energy_eV_per_atom": -0.446, "structure_is_from": "the Materials Project"}, {"formula": "Cu", "share_of_atoms": 0.333}], "energy_above_that_mixture_meV_per_atom": 64}, "structure": {"cell": {"a": 8.526, "b": 4.031, "c": 8.279, "beta": 105.85}, "sites": [["Pd", "4i", 0.015, 0, 0.3331], ["Pd", "4i", 0.3436, 0, 0.1025], ["Cu", "2a", 0, 0, 0], ["Cu", "4i", 0.347, 0, 0.4489], ["Sb", "4i", 0.3147, 0, 0.7642]], "relaxed_in": "r²SCAN", "before_relaxation": {"source": "a calculated one from the Alexandria database", "space_group": "C2/m", "cell": {"a": 8.56, "b": 4.066, "c": 8.428, "beta": 105.57}, "sites": [["Pd", "4i", 0.0126, 0, 0.3331], ["Pd", "4i", 0.3403, 0, 0.1042], ["Cu", "2a", 0, 0, 0], ["Cu", "4i", 0.3455, 0, 0.4511], ["Sb", "4i", 0.3181, 0, 0.7665]]}}, "notes_on_the_results": {"notes": ["No lower state came from starting with parallel spins."]}, "run_times": {"relaxation_and_ground_state": ["The learned potential PET-MAD, first guess at the structure, which DFT may not use (9 atoms): 16 s on 4 vCPUs (AMD EPYC).", "r²SCAN single point, 4 runs (9 atoms): from 13 s (72 k-points, spin-polarised) to 24 s (240 k-points, spin-polarised, light settings) on 4 vCPUs (AMD EPYC), summing to 73 s.", "r²SCAN single point (9 atoms, 675 k-points): 14 s on 16 vCPUs (AMD EPYC).", "r²SCAN relaxation (9 atoms, 300 k-points, 6 steps): 14 s on 16 vCPUs (AMD EPYC).", "r²SCAN single point with band energies (9 atoms, 320 k-points, bands at 418 k-points): 22 s on 16 vCPUs (AMD EPYC).", "r²SCAN single point with density of states (9 atoms, 144 k-points, 1,152-point k-mesh for the density of states): 10 s on 16 vCPUs (AMD EPYC).", "r²SCAN+SOC single point with density of states (9 atoms, 144 k-points, 1,152-point k-mesh for the density of states): 51 s on 16 vCPUs (AMD EPYC).", "Together these used 36 vCPU-minutes."]}}